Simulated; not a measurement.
{"formula": "LiYF4", "space_group": "I4_1/a", "property": "Bader charges", "method": {"name": "r²SCAN, with Bader's analysis of the density", "program": "our DFT code", "known_error": "In our tests on over 100 crystals, our DFT code's and VASP's mean charges of an element differed by 0.01 e in the median, and by about 0.3 e at most, in perchlorates, where our DFT code's match a calculation with all the electrons."}, "notes": ["A Bader charge is not an oxidation state: in a salt it's usually smaller, and in an alloy it also counts how the atoms share the space.", "Our own script averages the atoms' charges, and gives any maximum of the density on a bond between two like atoms of a non-metal or metalloid to those atoms.", "The remaining notes are on the crystal's structure and ground state.", "The gap of a halide in r²SCAN is typically 25 to 35% too narrow, by our tests."], "caution": "The crystal's structure or ground state is in some doubt; see the notes after the results.", "structure": {"origin_choice": 2, "cell": {"a": 5.158, "c": 10.73}, "sites": [["Li", "4a", 0, 0.25, 0.125], ["Y", "4b", 0, 0.25, 0.625], ["F", "16f", 0.1638, 0.0305, 0.794]], "relaxed_in": "r²SCAN", "starting_structure": "a calculated one from the Materials Project"}, "values": {"mean_charges_e": {"Li": 0.92, "Y": 2.41, "F": -0.83}, "mean_basin_volumes_Å3": {"Li": 3.1, "Y": 11.6, "F": 14.2}}, "ground_state": {"method": "r²SCAN", "program": "our DFT code", "energy_above_hull_meV_per_atom": 0, "magnetic_order": "none"}, "notes_on_the_results": {"notes": ["The remaining notes are on the crystal's structure and ground state.", "The crystal's relaxation began in space group C2/c with 12 atoms in the primitive cell, and ended within 0.03 Å of the higher symmetry of space group I4_1/a.", "Learned potentials relaxed some other structures of this formula and put them higher, and DFT didn't calculate them, so one may still be lower."]}, "run_times": {"this_property": ["Our DFT code, r²SCAN single point with Bader charges (12 atoms, 245 k-points): 13 s on 4 vCPUs (AMD EPYC)."]}}